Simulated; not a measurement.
{"property": "binding of a point defect to a dislocation", "host": "AlAs", "host_structure": "zinc-blende", "dislocation": "perfect 60° dislocation", "burgers_vector": "1/2⟨110⟩, 4.02 Å long", "line": "⟨110⟩", "glide_plane": "{111}", "core": "Al core", "form": "glide set, with a 5/7 ring and a single period (rings as seen along the line)", "defect": "Ge in place of As", "series": ["Substitutes for As, and its vacancy, at the perfect 60° dislocation (Al core) in AlAs, by defect", "Ge in place of As at the dislocations of AlAs, by dislocation"], "definition": "The defect's energy in the perfect crystal less that at its best place found at the core, each over the same cell without it, so that a positive value means attraction. The defect is defined by the atoms added and removed, and may take any shape. The main value has the Fermi level at the middle of each method's own gap, and on each side the charge that HSE06 makes stable there, among those found. The cores' own bands keep their filling.", "cell": "A periodic cell of 576 atoms, 16.1 Å long along the line, has two straight dislocations of opposite sign. Each lies 20 Å from the nearest other, and the cell was strained to cancel its mean stress, except along the line. They were begun undissociated, and the cell is too small for widely split partials. The two cores are chemically unlike, and can carry opposite charges, which shifts each one's electrostatic potential. One dislocation takes the defect.", "method": "Plane-wave PAW DFT in our DFT code, at 0 K, with no vibrations or spin–orbit coupling. Every run has a cutoff of 330 eV (the middle of its fade, and below the program's default for many elements), with our DFT code's larger frozen core for As, and Gaussian smearing of 0.01 eV. r²SCAN relaxed the structures, at its own lattice. The values in HSE06 and a dielectric-dependent r²SCAN hybrid (12.1% exact exchange, which is 1/ε∞ in r²SCAN) are single points on those. Each supercell's energy follows our DFT code's search for lower electronic states, magnetic ones included. The reference is a perfect supercell of 576 atoms with the same length along the line. Forces are under 0.02 eV/Å, at the k-point (¼, ¼, ¼). Charged cells have Kumagai and Oba's correction, with r²SCAN's static permittivity (a mean of 10.3), and the two cells are aligned by the potential at the atoms farthest from the cores. A charge counts only where our own test finds its carriers bound to the defect, and not spread through the cell or along a core. A carrier that only a hybrid's own relaxation would trap is missed.", "search": "At the core the learned potential PET-MAD made 57 relaxations, from unlike sites and from random leaps. At each charge of the main search another learned potential relaxed 37 starts. DFT relaxed 23 structures: the lowest of those and some sites picked for their strain or bonding, and at other charges its own lowest and some with a bond opened. The perfect crystal was searched likewise, with 4 in DFT.", "known_errors": "This kind of calculation missed its small check against measurements. In Si, r²SCAN binds neutral O 44% and neutral B 90% more strongly than measured, and neutral Au 53% more weakly, though measurements average over sites. A weaker check of sites, mostly against images of nitride alloys, passed with 9 of 10: in eight cases in GaN, AlN and diamond (four from one experiment) r²SCAN puts the solute on the observed side of the core, as its size alone would, and in GaN it picks the dislocation that gathers more Al, but not the one that gathers more Mg. Binding energies in other hosts, and the charge levels, are unchecked. In 15 repeats, a cell with 1.8 times the atoms changed r²SCAN's binding by 0.025 eV (3%) on average, and by up to 0.08 eV (20%) for a charged dopant in GaAs. In 5, a longer line changed it by 0.016 eV (1%) on average. In 29 random cases, two searches from different seeds, one twice as wide and neither with exchanges of atoms, gave main values within 0.05 eV in 25. For a vacancy and an interstitial in SiC they differed by 0.6 and 0.7 eV (19 and 66%). In 6 cases the energy at some charge differed by over 0.1 eV, so the other charges and the levels are less sure. On 67 bindings in 14 semiconductors, r²SCAN in VASP differed by 0.024 eV (2%) on average, and at most by 0.18 eV (43%), for Cu in InP. That leaves out five in which VASP ended in another spin state, and those in which it gave no value. In 58 tests of r²SCAN, PBEsol and RPBE on small cells, these settings gave forces within 0.5% of those at 600 eV with the default cores.", "doubts": ["A charged defect's binding here includes the electrostatic potential of a charged line, which depends on the distance to the other core, and in a real crystal on its screening."], "charge": {"at_the_core": -1, "in_the_perfect_crystal": -1}, "binding_energy_eV": {"r²SCAN": 0.59, "HSE06": 0.62, "dielectric-dependent r²SCAN hybrid": 0.61}, "agreement": "All find attraction. They span 0.03 eV, or 5% of their mean size.", "by_charge": {"+3": {"r²SCAN at the core": "leaves holes in a band", "r²SCAN in the perfect crystal": "not calculated"}, "+1": {"r²SCAN at the core": "5 Al at 2.40–2.82 Å, 0.0 μB", "r²SCAN in the perfect crystal": "leaves holes in a band"}, "0": {"r²SCAN at the core": "5 Al at 2.40–2.79 Å, 1.0 μB", "r²SCAN in the perfect crystal": "4 Al at 2.43–2.52 Å, 1.0 μB", "binding_eV": {"r²SCAN": 0.83}}, "−1": {"r²SCAN at the core": "4 Al at 2.44–2.55 Å, 0.0 μB", "r²SCAN in the perfect crystal": "4 Al at 2.41 Å, 0.0 μB", "binding_eV": {"r²SCAN": 0.59, "HSE06": 0.62}}}, "charge_levels": {"about": "Transitions between the charges that count, in eV above the perfect crystal's valence edge, so with no shallow, hydrogen-like ones. HSE06 has only the charges that r²SCAN makes stable, or nearly so, in or near its gap, at the core or in the crystal. The core's are given only within the window in which the clean core stays neutral, as judged by the clean array's bands and by opening or forming a bond to trap two carriers, with like trials of one.", "r²SCAN": {"crystal's_gap": 1.81, "in_the_perfect_crystal": {"0/−1": 0.24}, "window": [0.4, 1.21], "at_the_core": {"+1/−1": 0.63}, "binding_eV_with_the_Fermi_level_at_the_window's_ends": [1.05, 0.59]}, "HSE06": {"crystal's_gap": 2.09, "in_the_perfect_crystal": {"0/−1": 0.37}, "window": [0.43, 1.48], "at_the_core": {"+1/−1": 0.82}, "binding_eV_with_the_Fermi_level_at_the_window's_ends": [1.4, 0.62]}}, "by_place": {"about": "r²SCAN's binding at each unlike place that it relaxed, with the charge −1 there and in the perfect crystal.", "columns": ["x from the core's middle (Å)", "y", "the clean site's volume (% over the crystal's)", "nearest atoms", "binding (eV)"], "rows": [[0.0, -3.3, 15.1, "4 Al at 2.44–2.55 Å", 0.59], [2.8, -0.2, 0.9, "4 Al at 2.44–2.65 Å", 0.49], [-2.1, -0.3, 1.4, "4 Al at 2.36–2.47 Å", 0.42], [-0.5, 3.0, -5.9, "5 Al at 2.40–2.81 Å", 0.37], [-9.7, 9.5, 0.0, "4 Al at 2.41–2.42 Å", 0.05, "between the dislocations"], [2.7, -0.2, 0.9, "5 Al at 2.40–2.88 Å", -0.16]]}, "structures_in_r²SCAN": {"about": "Of the main states. Atoms are given in Å from the guest, with z along the line, and at the core y normal to {111}. The crystal's nearest neighbours are 2.46 Å apart. A Löwdin charge depends on its basis, and suits only a comparison of the two places.", "clean_core": {"period_ang": 4.02, "in_8.03_ang_of_line": {"rings_of_3_4_5_or_7_atoms": {"5": 2, "7": 6}, "atoms_without_their_four_usual_neighbours": {"Al bonded to 1 Al and 2 As": 2, "Al bonded to 1 Al and 3 As": 2}}, "shortest_and_longest_bonds_ang": {"Al–As": [2.38, 2.64], "Al–Al": [2.53, 2.53]}, "least_and_greatest_bond_angle_deg": [92, 141]}, "at_the_core": {"ang_from_the_core's_middle": 3.3, "side": "away from the extra half-plane (stretched)", "clean_site's_Voronoi_volume_percent_over_the_crystal's": 15.1, "clean_site's_neighbours": {"Al": 4}, "electron's_potential_energy_at_the_clean_site_over_the_far_atoms'_eV": -0.41, "nearest_atoms": "4 Al at 2.44–2.55 Å", "ang_off_its_site": 0.04, "host_atoms_that_moved_over_0.3_bonds": 0, "Lowdin_charge_e": -0.48, "moment_added_to_the_cell_muB": 0.0, "charge_correction_eV": 0.07, "atoms": ["Ge 0.00 0.00 0.00", "Al -1.39 0.62 1.91", "Al -1.38 0.62 -2.02", "Al -0.06 -2.53 0.09", "Al 2.46 0.62 0.30", "As -0.03 -0.03 -4.02", "As -0.02 -0.03 4.03", "As -2.14 3.03 1.59", "As 3.67 -0.26 -1.69", "As 1.11 -3.51 -1.88", "As -3.77 -0.25 1.90", "As 1.10 -3.50 2.12", "As -2.39 -3.53 0.03", "As -3.75 -0.25 -2.13", "As 3.66 -0.25 2.31"]}, "in_the_perfect_crystal": {"nearest_atoms": "4 Al at 2.41 Å", "ang_off_its_site": 0.0, "host_atoms_that_moved_over_0.3_bonds": 0, "Lowdin_charge_e": -0.53, "moment_added_to_the_cell_muB": 0.0, "charge_correction_eV": 0.07, "atoms": ["Ge 0.00 0.00 0.00", "Al -1.14 0.80 -1.97", "Al -1.14 0.80 1.97", "Al 2.28 0.80 0.00", "Al 0.00 -2.41 0.00", "As -0.01 0.00 -4.02", "As -0.01 0.01 4.02", "As 2.33 3.28 0.00", "As 3.49 0.01 -2.00", "As -2.32 -3.29 0.00", "As -1.17 3.28 -2.02", "As 1.16 -3.30 2.01", "As -3.48 0.01 2.02", "As 3.49 0.01 2.01", "As 1.16 -3.30 -2.00", "As -3.48 0.01 -2.02", "As -1.17 3.28 2.02"]}}, "run_times": ["r²SCAN relaxation of the host alone in the dipole's cell, with a search for lower electronic states, in our DFT code (576 atoms): 31 s on one H100.", "a search of a defect's sites and shapes, with the learned potential PET-MAD, 2 runs (576 atoms): 153 to 372 s each on 16 vCPUs (AMD EPYC 9755).", "r²SCAN relaxation of the defect in the dipole's cell, with a search for lower electronic states, in our DFT code, 23 runs (576 atoms): 31 to 239 s each on one H100.", "relaxations with a learned potential, and not DFT, 7 runs (576 atoms): 2 to 9 s each on one shared H100.", "r²SCAN relaxation of the host after the guest has left, in the dipole's cell, with a search for lower electronic states, in our DFT code, 6 runs (576 atoms): 31 to 48 s each on one H100.", "HSE06 single point of the defect in the dipole's cell, with a search for lower electronic states, in our DFT code, 2 runs (576 atoms): 49 to 52 s each on one H100.", "HSE06 single point of the host alone in the dipole's cell, with a search for lower electronic states, in our DFT code (576 atoms): 49 s on one H100.", "r²SCAN relaxation of carriers that the clean core traps, in the dipole's cell, with a search for lower electronic states, in our DFT code, 6 runs (576 atoms): 59 to 169 s each on one H100.", "HSE06 single point of carriers that the clean core traps, in the dipole's cell, with a search for lower electronic states, in our DFT code, 3 runs (576 atoms): 52 to 53 s each on one H100.", "dielectric-dependent r²SCAN hybrid single point of the defect in the dipole's cell, with a search for lower electronic states, in our DFT code (576 atoms): 69 s on one H100.", "dielectric-dependent r²SCAN hybrid single point of the host alone in the dipole's cell, with a search for lower electronic states, in our DFT code (576 atoms): 70 s on one H100.", "r²SCAN relaxation of the host alone in the perfect supercell, with a search for lower electronic states, in our DFT code (576 atoms): 24 s on one H100.", "r²SCAN relaxation of the defect in the perfect supercell, with a search for lower electronic states, in our DFT code, 4 runs (576 atoms): 29 to 121 s each on one H100.", "HSE06 single point of the defect in the perfect supercell, with a search for lower electronic states, in our DFT code, 2 runs (576 atoms): 50 to 62 s each on one H100.", "HSE06 single point of the host alone in the perfect supercell, with a search for lower electronic states, in our DFT code (576 atoms): 50 s on one H100.", "dielectric-dependent r²SCAN hybrid single point of the defect in the perfect supercell, with a search for lower electronic states, in our DFT code (576 atoms): 80 s on one H100.", "dielectric-dependent r²SCAN hybrid single point of the host alone in the perfect supercell, with a search for lower electronic states, in our DFT code (576 atoms): 72 s on one H100."]}